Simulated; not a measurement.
{"formula": "Na5Co2S4Br", "space_group": "I4mm", "property": "band gap and magnetic moments under pressure", "method": {"name": "r²SCAN, from cells of slightly less and more volume with the shape and atoms relaxed, at 0 K", "program": "dft", "known_error": "In our tests of r²SCAN on nine mostly stiff crystals without moments, the gap's dE/d ln V was on average 1.0 eV from the measured one and its dE/dP 7 meV per GPa, though a soft crystal's error per GPa can be many times that, and those tests say nothing of a magnet's slopes."}, "notes": ["The remaining notes are on the crystal's structure and ground state.", "r²SCAN can choose the wrong magnetic order, or give one to a crystal that really has none."], "caution": "Some of these results are doubtful; see the notes after them.", "structure": {"cell": {"a": 9.079, "c": 6.223}, "sites": [["Na", "2a", 0, 0, 0], ["Na", "8c", 0.2156, 0.2156, 0.3616], ["Co", "4b", 0, 0.5, 0.3076], ["S", "8d", 0.3113, 0, 0.0577], ["Br", "2a", 0, 0, 0.5333]], "relaxed_in": "r²SCAN", "starting_structure": "a calculated one from the Open Quantum Materials Database"}, "values": {"gap_slope_with_pressure_meV_per_GPa": -26.5, "gap_slope_with_log_volume_eV": 0.95, "least_direct_gap_slope_with_log_volume_eV": 0.78, "log_moment_slope_with_log_volume": 0.27, "hydrostatic_bulk_modulus_GPa": 36.0}, "ground_state": {"method": "r²SCAN", "program": "dft", "energy_above_hull_meV_per_atom": 0, "band_gap_eV": 1.61, "magnetic_order": "antiferromagnetic"}, "notes_on_the_results": {"notes": ["With 2% less and more volume (steps of 0.02 in ln V), and the shape and atoms relaxed, in the same magnetic order, the pressure changes by +0.75 and −0.69 GPa, which is a bulk modulus of 36.0 GPa. Each 1% of volume changes a by 0.34% and c by 0.32%.", "The r²SCAN gap changes by −20 meV when squeezed and by +19 meV when stretched, so dE/d ln V is 0.95 eV and dE/dP is −26.5 meV per GPa.", "The least direct gap changes by −16 meV when squeezed and by +15 meV when stretched, so its dE/d ln V is 0.78 eV and its dE/dP is −21.7 meV per GPa.", "The integral of the spin density's size, which is 0.43 μB per atom, changes by −0.56% when squeezed and by +0.53% when stretched, so d ln m/d ln V is 0.27.", "A slope of under 1 eV in the volume is within the method's error, so even its sign is unsure.", "The remaining notes are on the crystal's structure and ground state.", "Without a U, the gap in r²SCAN of a compound with moments on an open d shell can be several times too narrow."]}, "run_times": {"this_property": ["r²SCAN relaxation in a fixed cell, 5 runs (12 atoms, 160 k-points, spin-polarised): from 18 s (1 step) to 26 s (3 steps) on 16 vCPUs (AMD EPYC), summing to 1.8 min.", "r²SCAN single point with band energies, 3 runs (12 atoms, 160 k-points, bands at 39 k-points, spin-polarised): 14 to 18 s each on 16 vCPUs (AMD EPYC), summing to 48 s.", "Together these used 42 vCPU-minutes."]}}